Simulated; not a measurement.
{"formula": "Sb2Te", "space_group": "P-3m1", "property": "Bader charges", "method": {"name": "r²SCAN+rVV10, with Bader's analysis of the density", "program": "our DFT code", "known_error": "In our tests on over 100 crystals, our DFT code's and VASP's mean charges of an element differed by 0.01 e in the median, and by about 0.3 e at most, in perchlorates, where our DFT code's match a calculation with all the electrons."}, "notes": ["Sites are numbered by element in the order of the structure's list, and are given only where an element's atoms differ by 0.05 e or more.", "A Bader charge is not an oxidation state: in a salt it's usually smaller, and in an alloy it also counts how the atoms share the space.", "Our own script averages the atoms' charges, and gives any maximum of the density on a bond between two like atoms of a non-metal or metalloid to those atoms.", "Electrons between the atoms, as in an electride, count as an atom's unless the density has a maximum there.", "The values leave out spin–orbit coupling."], "caution": "The crystal's structure or ground state is in some doubt; see the notes after the results.", "structure": {"cell": {"a": 4.31, "c": 17.788}, "sites": [["Sb", "2c", 0, 0, 0.3489], ["Sb", "2d", "1/3", "2/3", 0.11], ["Sb", "2d", "1/3", "2/3", 0.4344], ["Te", "1a", 0, 0, 0], ["Te", "2d", "1/3", "2/3", 0.7948]], "relaxed_in": "r²SCAN+rVV10", "starting_structure": "a calculated one from the Materials Project"}, "values": {"mean_charges_e": {"Sb": 0.2, "Te": -0.4}, "charges_of_unlike_sites_e": {"Sb1": 0.05, "Sb2": 0.56, "Sb3": -0.01, "Te1": -0.48, "Te2": -0.36}, "mean_basin_volumes_Å3": {"Sb": 29.9, "Te": 35.6}}, "ground_state": {"method": "r²SCAN+rVV10", "program": "our DFT code", "energy_above_hull_meV_per_atom": 5, "magnetic_order": "none"}, "notes_on_the_results": {"notes": ["The remaining notes are on the crystal's structure and ground state.", "The ground state's bands, in r²SCAN+rVV10, touch or overlap only slightly, and that functional can close a real gap."]}, "run_times": {"this_property": ["Our DFT code, r²SCAN+rVV10 single point with Bader charges (9 atoms, 225 k-points): 16 s on 4 vCPUs (AMD EPYC)."]}}